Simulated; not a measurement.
{"formula": "AuSe", "space_group": "C2/m", "property": "relaxed structure and ground state", "method": {"name": "OFR2", "program": "VASP 6.6.1", "in_general": "The crystal is relaxed with density functional theory in VASP, a plane-wave PAW code, using OFR2, a meta-GGA functional that takes the density's Laplacian in place of the orbitals' kinetic energy, with spin. DFT starts from a learned potential's guess (PET-MAD or PET-OMat) where that lies near the starting structure, and from the starting structure too where the guess goes far. A few collinear magnetic orders are tried wherever a moment survives, and the relaxation keeps the starting symmetry unless such an order lowers it. All this is at 0 K, for perfectly ordered crystals, without zero-point energy, spin–orbit coupling, a Hubbard U or long-range dispersion forces. VASP gives the energies, forces and stresses, and our own optimiser moves the atoms and the cell, with the stress corrected for the finite cutoff. In our tests 14 of 17 magnets with up to four atoms gave a result, for 4 to 38 core-hours each, and most larger ones hadn't after three hours on 16 CPUs. Its stress missed its energy's slope by enough to move the volumes of elemental H, Mn and Fe by 4 to 5%, and its forces on Zr were noisy by up to 0.08 eV/Å. Two elements that it doesn't take here converged in it to energies that seem too low by over 0.1 eV per atom, and a compound could do the same.", "caveats": ["In our tests this functional took one or more elements, which it isn't run on, to energies that seem too low by over 0.1 eV per atom. A compound could do the same.", "Another known form has the same space group, so a measurement may be of that."]}, "values": {"volume_Å3_per_atom": 23.53, "density_g_per_cm3": 9.74, "formation_energy_eV_per_atom": -0.094, "band_gap_eV": 0.0, "magnetic_order": "none"}, "structure": {"cell": {"a": 8.376, "b": 3.691, "c": 6.346, "beta": 106.33}, "sites": [["Au", "2a", 0, 0, 0], ["Au", "2d", 0, 0.5, 0.5], ["Se", "4i", 0.1583, 0, 0.7327]], "relaxed_in": "OFR2", "starting_structure": "a measured one from the Crystallography Open Database", "before_relaxation": {"space_group": "C2/m", "cell": {"a": 8.355, "b": 3.663, "c": 6.262, "beta": 106.03}, "sites": [["Au", "2a", 0, 0, 0], ["Au", "2d", 0, 0.5, 0.5], ["Se", "4i", 0.162, 0, 0.732]]}}, "measured": ["Measured at an unlisted temperature: a = 8.355 Å, b = 3.663 Å, c = 6.262 Å and β = 106.03° (Rabenau and Schulz, Journal of the Less Common Metals, 1976; COD 1510294). The relaxed volume is 2.2% larger. In the measured cell, the relaxed fractional coordinates put every atom within 0.04 Å of its measured place."], "notes_on_the_results": {"notes": ["Relaxed AuSe: space group C2/m, 4 atoms in the primitive cell, 23.53 Å³ per atom, 9.74 g/cm³", "Neighbours: Au1 has 6 Se (2 at 2.43 and 4 at 3.43 Å, the nearest two 180° apart). Au2 has 4 Se at 2.50 Å [AuSe₄ square, angles 85 to 95°]. Se has 5 Au (1 at 2.43, 2 at 2.50 and 2 at 3.43 Å). The shortest Au–Au distance is 3.67 Å.", "The strongest bonds, judged by their lengths, form layers, and the shortest contact between those is Au–Se at 3.43 Å.", "Formation energy: −0.094 eV per atom, from fcc Au (space group Fm-3m) and trigonal Se (space group P3_121).", "Magnetism: no moments survive from a start with parallel spins.", "Band gap (OFR2): none, as the valence and conduction bands overlap, by at least 0.15 eV. The density of states at the Fermi level, averaged over about 0.1 eV, is 0.06 per eV per atom."]}, "run_times": {"this_calculation": ["VASP, OFR2 single point, 2 runs (4 atoms): 65 s (50 k-points, spin-polarised, light settings) and 83 s (240 k-points) on 4 vCPUs (AMD EPYC).", "The learned potential PET-OMat, finite-difference Hessian to precondition DFT's relaxation, 2 runs (4 atoms): 9 to 10 s each on 4 vCPUs (AMD EPYC).", "VASP, OFR2 relaxation, 2 runs (4 atoms): 2.6 min (240 k-points, 3 steps) and 2.9 min (98 k-points, 5 steps) on 16 vCPUs (AMD EPYC).", "VASP, OFR2 single point with band energies (4 atoms, 240 k-points, bands at 1,554 k-points): 4.3 min on 16 vCPUs (Intel Xeon).", "Together these used 2.8 vCPU-hours."]}}